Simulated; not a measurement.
{"formula": "ScZrMn17", "space_group": "P1", "property": "orbital make-up of the electronic states", "method": {"name": "r²SCAN, with Löwdin's projections of the states", "program": "our DFT code", "known_error": "In our tests on 61 crystals, our DFT code and VASP agreed within 0.05 eV on a centre and 1 point on a share nine times in ten, but another choice of orbitals often changes a share by 10 to 60% of itself, and typically moves a centre by 0.1 eV, or by 0.3 for an early metal's d and 0.7 for a metal's p."}, "notes": ["Our DFT code projects the states on free atoms' orbitals, made orthogonal by Löwdin's method, and our own script averages over energy, so counts and shares are approximate.", "A shell's centre is the mean energy of the middle 80% of its filled states, over all its element's atoms, and its marks are the means around their 10% and 90% points. Its count includes its share of the bonds, so a formally empty shell has one too.", "Energies are from the Fermi level, and states are counted down to −12 eV, or −17 for Sc 3d and Zr 4d. A shell may have gaps between its marks, so its centre is a mean and needn't be a level. Weight in a distant band can pull a mark far out, and the centre too.", "Densities of states are of both spins, and are converged to about 5%, except beside narrow peaks and in dips. Those at the Fermi level are averaged over about 0.1 eV, so beside a steep edge they take in its tail.", "The rest of the states lies in shells that aren't named, such as most elements' outer s, or in no orbital, as between the atoms. Most metals' empty p shells aren't projected on, so their neighbours' counts and shares take in part of that weight.", "The d shell of Sc is wide enough to take in part of the neighbours' states, so its weight in the filled states and at the Fermi level can be too high.", "The remaining notes are on the crystal's structure and ground state.", "A non-collinear magnetic order, of which none was calculated, may be lower.", "r²SCAN can give a metal moments that are too large, or that the real one lacks, and can choose the wrong order.", "r²SCAN's large moments on Mn made several metals' volumes over 5% too large in our tests."], "structure": {"cell": {"a": 6.649, "b": 6.72, "c": 6.742, "alpha": 81.78, "beta": 82.29, "gamma": 83.02}, "sites": [["Sc", "1a", 0, 0, 0], ["Zr", "1a", 0.3297, 0.3428, 0.3216], ["Mn", "1a", 0.0171, 0.509, 0.0087], ["Mn", "1a", 0.0266, 0.0203, 0.4773], ["Mn", "1a", 0.1591, 0.664, 0.6525], ["Mn", "1a", 0.3139, 0.3197, 0.7891], ["Mn", "1a", 0.3258, 0.793, 0.3122], ["Mn", "1a", 0.3564, 0.6741, 0.9579], ["Mn", "1a", 0.3599, 0.9622, 0.6564], ["Mn", "1a", 0.5107, 0.025, 0.0035], ["Mn", "1a", 0.5754, 0.5553, 0.5586], ["Mn", "1a", 0.6479, 0.9646, 0.3582], ["Mn", "1a", 0.6538, 0.3725, 0.9629], ["Mn", "1a", 0.6683, 0.1578, 0.6614], ["Mn", "1a", 0.6765, 0.6648, 0.1442], ["Mn", "1a", 0.7629, 0.7698, 0.7465], ["Mn", "1a", 0.8158, 0.3069, 0.3115], ["Mn", "1a", 0.9475, 0.6556, 0.3717], ["Mn", "1a", 0.9585, 0.3507, 0.6696]], "relaxed_in": "r²SCAN", "starting_structure": "a calculated one from the Alexandria database"}, "values": {"filled_shells": {"Sc 3d": {"electrons_per_atom": 1.9, "centre_eV": -1.71, "lower_mark_eV": -4.3, "upper_mark_eV": -0.3}, "Zr 4d": {"electrons_per_atom": 3.3, "centre_eV": -1.79, "lower_mark_eV": -4.4, "upper_mark_eV": -0.3}, "Mn 3d": {"electrons_per_atom": 5.6, "centre_eV": -3.25, "lower_mark_eV": -4.5, "upper_mark_eV": -1.2}}, "states_at_the_fermi_level_per_eV_per_atom": 0.59, "mean_states_per_eV_per_atom_in_ranges_from_the_fermi_level": {"−1.5 to 0 eV": 0.73, "−0.3 to 0 eV": 0.62, "0 to 0.3 eV": 0.7, "0 to 1.5 eV": 1.24}, "shares_at_the_fermi_level_percent": {"Mn 3d": 66, "Zr 4d": 9, "Sc 3d": 7, "the rest": 18}, "states_at_the_fermi_level_per_eV_per_atom_of_its_element": {"Sc 3d": 0.75, "Zr 4d": 0.97, "Mn 3d": 0.44}}, "ground_state": {"method": "r²SCAN", "program": "our DFT code", "energy_above_hull_meV_per_atom": 69, "magnetic_order": "antiferromagnetic"}, "notes_on_the_results": {"notes": ["Within 1.5 eV of the Fermi level the density of states, per eV and atom and averaged over about 0.1 eV, is highest (1.57) at +0.60 eV. Within 1.5 eV of the Fermi level it is lowest (0.58) at −0.05 eV.", "The remaining notes are on the crystal's structure and ground state.", "The crystal's relaxation began in space group R3m with 19 atoms in the primitive cell, and didn't keep that symmetry."]}, "run_times": {"this_property": ["Our DFT code, r²SCAN single point with density of states (38 atoms, 108 k-points, 500-point k-mesh for the density of states, spin-polarised): 68 min on 16 vCPUs (Intel Xeon)."]}}